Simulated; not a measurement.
{"formula": "ZnNiAu2O6", "space_group": "C2/c", "property": "magnetic ground state among collinear orders", "method": {"name": "r²SCAN+U (U = 2.4 eV on Ni)", "program": "dft", "known_error": "On oxides and halides with a U in our tests, it told rightly whether a magnet has a net moment or is an antiferromagnet in 158 of 184, missed measured ordered moments by 0.3 μB on average, and gave an order to 10 of 11 that really have none. Its competing phases and elements may have used any of our builds. Put on one zero, their energies agreed within 0.13 meV per atom in nine of ten, but about one magnetic run in fifty ended in another state."}, "notes": ["The moments are spins alone, and a site's is that within a sphere whose radius is about 0.4 of its atom's shortest bond.", "A label such as O1 counts that element's sites, in the structure's order.", "The values with spin–orbit coupling rest on a further run, with no atom moved and the spins started along c. All the others leave it out.", "The polarisation is averaged over about 0.1 eV."], "caution": "Some of these results are doubtful; see the notes after them.", "values": {"magnetic_order": "ferrimagnetic", "kind_of_order_is_decided_in_this_method": true, "net_moment_μB_per_formula_unit": 0.0, "site_moments_μB": {"Zn": -0.05, "Ni": 1.39, "Au": -0.12, "O1": -0.2, "O2": -0.3, "O3": -0.03}, "spin_polarisation_at_fermi_level_percent": 99, "whole_band_gap_of_the_insulating_spin_eV": 1.9, "with_spin_orbit": {"sizes_of_spin_moments_μB": {"Ni": 1.39, "O": {"from": 0.03, "to": 0.29}}, "net_spin_moment_μB_per_formula_unit": 0.07}, "without_it_on_the_same_k_points": {"sizes_of_spin_moments_μB": {"Ni": 1.39, "O": {"from": 0.03, "to": 0.3}}, "net_spin_moment_μB_per_formula_unit": 0.0}, "list_of_orders": [{"order": "parallel spins on Ni", "energy_meV_per_magnetic_atom": -46}, {"order": "spins opposed in none of the Ni–Ni pairs at 3.04 Å and all at 6.27 Å", "energy_meV_per_magnetic_atom": -21}, {"order": "parallel spins", "energy_meV_per_magnetic_atom": 0}, {"order": "spins opposed in none of the Ni–Ni pairs at 3.04 Å and half at 6.27 Å", "energy_meV_per_magnetic_atom": 14.4}, {"order": "spins opposed in all of the Ni–Ni pairs at 3.04 Å and none at 6.27 Å", "energy_meV_per_magnetic_atom": 102}]}, "structure": {"cell": {"a": 9.959, "b": 9.47, "c": 4.915, "beta": 89.96}, "sites": [["Zn", "4e", 0, 0.1064, 0.25], ["Ni", "4e", 0, 0.5954, 0.25], ["Au", "8f", 0.2484, 0.3516, 0.2349], ["O", "8f", 0.1064, 0.4446, 0.4351], ["O", "8f", 0.1131, 0.0576, 0.5565], ["O", "8f", 0.1118, 0.255, 0.9869]], "relaxed_in": "r²SCAN+U (U = 2.4 eV on Ni)", "starting_structure": "a calculated one from the Alexandria database"}, "ground_state": {"method": "r²SCAN+U", "program": "dft", "energy_above_hull_meV_per_atom": 163}, "notes_on_the_results": {"notes": ["By their coarse meshes of k-points, the list's energies can be several meV off.", "The sites' moments are cancelled by an opposed spin that is spread over the other atoms and between them.", "This is the lowest state found from 14 collinear starts. The list's distances and energies, per Ni, are from rougher runs with fewer k-points, on the structure relaxed from parallel spins. With the two compared states relaxed and with the full k-points, the best other state whose large spins aren't parallel lies 28 meV per Ni higher. The list leaves out further states, from +35 up.", "The electrons with a U may settle in several states, and this is the lowest that a search found in this cell.", "It is a half-metal, with its gap in the spin of the negative moments.", "The crystal comes out as a metal with its U, which suits insulators: a U favours moments, and an order of charges or orbitals that would open a gap can be missed."]}}